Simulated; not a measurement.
{"formula": "Ag2ZrTeO6", "space_group": "R-3", "property": "Seebeck coefficient against doping and temperature", "of": {"carriers": "electrons"}, "method": {"name": "Boltzmann equation at a constant relaxation time, on HSE06's bands with spin–orbit coupling, as our own script fitted them to its levels and r²SCAN's", "program": "The DFT code and BoltzTraP2 26.3.1", "known_error": "In our only tests with gaps over 1 eV in r²SCAN, on three oxides and TiCoSb, whose gaps reach 2.2 eV, it fell short of all 14 measured coefficients, typically by a third."}, "notes": ["BoltzTraP2 interpolated the bands from 252 k-points that symmetry leaves distinct, and misses further points near the edges by about 1 meV.", "Each mass is that of one parabolic band with as many electrons and the same conductivity or Seebeck coefficient.", "The values without an axis are for grains of all orientations side by side.", "While one sign of carrier conducts, the coefficient depends on how the relaxation time changes with energy, and not on its length. The second set of values has scattering in proportion to the density of states, which in doped crystals missed measurements by more, nearly always falling short, and sometimes had the wrong sign.", "Doping only moves the Fermi level in the static crystal's bands, which is crude at 10²¹ per cm³. Phonon drag and polarons are left out, and whether the crystal can be so doped or so heated isn't calculated.", "The remaining notes are on the crystal's structure and ground state.", "r²SCAN puts Cu's and Ag's filled d levels too high, so such a compound's gap is typically 0.8 to 1.5 eV too narrow, and can close."], "structure": {"cell": {"a": 5.553, "c": 13.817}, "sites": [["Ag", "6c", 0, 0, 0.2497], ["Zr", "3a", 0, 0, 0], ["Te", "3b", 0, 0, 0.5], ["O", "18f", 0.0159, 0.438, 0.2467]], "relaxed_in": "r²SCAN", "starting_structure": "a calculated one, made by putting other elements into a structure from the Materials Project or the Crystallography Open Database and relaxing it with the learned potential PET-OMat"}, "values": {"net_doping_per_cm3": [1e+18, 1e+19, 1e+20, 1e+21], "seebeck_coefficient_microvolt_per_K": {"300 K": [-367, -186, -104, -37], "600 K": [-520, -331, -184, -72], "900 K": [-617, -421, -245, -103]}, "seebeck_coefficient_with_scattering_by_density_of_states_microvolt_per_K": {"300 K": [-305, -125, 4, -18], "600 K": [-402, -209, -57, -34], "900 K": [-478, -283, -115, -47]}, "seebeck_coefficient_by_axis_microvolt_per_K": {"a": {"300 K": [-367, -186, -103, -37], "600 K": [-519, -329, -183, -72], "900 K": [-615, -420, -244, -103]}, "c": {"300 K": [-368, -187, -107, -37], "600 K": [-523, -334, -187, -72], "900 K": [-619, -424, -246, -102]}}, "conductivity_over_relaxation_time_1e18_per_ohm_m_s": {"300 K": [0.078, 0.77, 6.6, 51], "600 K": [0.069, 0.68, 6.2, 50], "900 K": [0.061, 0.6, 5.7, 48]}, "conductivity_over_relaxation_time_by_axis_1e18_per_ohm_m_s": {"a": {"300 K": [0.08, 0.78, 6.6, 51], "600 K": [0.07, 0.69, 6.2, 50], "900 K": [0.061, 0.61, 5.7, 48]}, "c": {"300 K": [0.076, 0.74, 6.5, 52], "600 K": [0.068, 0.67, 6.1, 51], "900 K": [0.061, 0.6, 5.7, 49]}}, "fermi_level_above_the_conduction_band_bottom_eV": {"300 K": [-0.04, 0.03, 0.16, 0.39], "600 K": [-0.16, -0.03, 0.12, 0.38], "900 K": [-0.31, -0.13, 0.07, 0.36]}, "conductivity_mass_in_electron_masses": {"300 K": [0.36, 0.37, 0.43, 0.55], "600 K": [0.41, 0.41, 0.46, 0.56], "900 K": [0.46, 0.47, 0.49, 0.58]}, "seebeck_mass_in_electron_masses": {"300 K": [0.37, 0.4, 0.82, 1.2], "600 K": [0.62, 0.65, 0.9, 1.2], "900 K": [0.87, 0.88, 1.0, 1.2]}, "highest_power_factor_over_relaxation_time_1e10_W_per_m_K2_s": {"300 K": 9.1, "600 K": 29, "900 K": 53}, "doping_at_that_power_factor_per_cm3": {"300 K": 3e+20, "600 K": 4e+20, "900 K": 7e+20}, "seebeck_coefficient_at_that_power_factor_microvolt_per_K": {"300 K": -76, "600 K": -109, "900 K": -126}, "with_a_coefficient_of_at_least_100_microvolt_per_K": {"highest_power_factor_over_relaxation_time_1e10_W_per_m_K2_s": {"300 K": 7.8}, "doping_at_that_power_factor_per_cm3": {"300 K": 1e+20}, "seebeck_coefficient_at_that_power_factor_microvolt_per_K": {"300 K": -100}}, "gap_of_these_bands_eV": 3.41}, "ground_state": {"method": "r²SCAN", "program": "dft", "energy_above_hull_meV_per_atom": 2, "magnetic_order": "none"}, "notes_on_the_results": {"notes": ["The bands are r²SCAN's, corrected by a fit to HSE06's own levels at 48 k-points. Near the edges the fit misses a point that is left out of it by about 1 meV, on average.", "The bands have a gap of 3.41 eV, against a gap of 2.24 eV in r²SCAN with spin–orbit coupling.", "Within 0.3 eV of their bottom, the conduction bands have minima at Γ (one valley) and at the zone-boundary point k = (0, 0.5, 1) (3 valleys, 0.14 eV higher). Here k is in the reciprocal axes of the conventional cell. Valleys with a barrier of under 15 meV between them count as one.", "The highest power factor is sought among the dopings of 10¹⁷ to 10²¹ per cm³ that give the coefficient the carriers' own sign, and leave the Fermi level within 0.5 eV of the gap. At 300 K its coefficient is under 100 μV/K in size, so the carriers' own conduction of heat would leave a poor thermoelectric."]}, "run_times": {"this_property": ["r²SCAN+SOC single point with band energies, 4 runs (10 atoms, 4×4×4 k-mesh): from 8 s (bands at 28 k-points) to 16 s (bands at 102 k-points) on 16 vCPUs (AMD EPYC), summing to 52 s.", "r²SCAN+SOC single point with band energies (10 atoms, 4×4×4 k-mesh, bands at 6 k-points): 10 s on 4 vCPUs (AMD EPYC).", "Gaussian-process model of a hybrid's correction to the bands, 3 runs: 2 to 3 s each on 4 vCPUs (AMD EPYC), summing to 7 s.", "HSE06+SOC single point with band energies, 2 runs (10 atoms, 3×3×3 k-mesh, light settings): 62 s (bands at 19 k-points) and 70 s (bands at 23 k-points) on 16 vCPUs (AMD EPYC).", "BoltzTraP2, band interpolation and Boltzmann transport (10 atoms, 9 bands, 252 irreducible k-points): 9 s on 4 vCPUs (AMD EPYC).", "BoltzTraP2, band interpolation and search for valleys (10 atoms, 9 bands, 252 irreducible k-points): 4 s on 4 vCPUs (AMD EPYC).", "Together these used 51 vCPU-minutes."]}}